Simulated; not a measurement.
{"formula": "Ba2VS3F2", "space_group": "Pnma", "property": "electric field gradients and quadrupole couplings", "method": {"name": "r²SCAN", "program": "dft", "known_error": "In our tests on 74 crystals, none a known magnet or with a U, 83 quadrupole couplings lay typically 10% from the measured ones, but small ones can be far off, and in four salts with nearly degenerate d orbitals Fe's Mössbauer splittings were mostly 1.6 to 3 times too large."}, "notes": ["The gradients are for atoms at rest. Vzz is the tensor's principal value of largest size. A coupling is the size of eQVzz/h, for the isotope's tabulated quadrupole moment Q (Stone, IAEA, INDC(NDS)-0833, 2021). A site's number counts its element's sites in the structure's order.", "The gradients are those of the magnetic state, whose order, uneven filling of the orbitals or slight distortion can give a site a gradient or an asymmetry that the structure's symmetry forbids. Where it makes a site's atoms differ, the largest is given. An NQR line leaves out the hyperfine field of that order, which would split it.", "The remaining notes are on the crystal's structure and ground state.", "r²SCAN can choose the wrong magnetic order, or give one to a crystal that really has none."], "caution": "Some of these results are doubtful; see the notes after them.", "values": {"sites": {"Ba": {"Vzz_1e21_V_per_m2": 1.81, "asymmetry": 0.17, "isotope": "137Ba", "quadrupole_coupling_size_MHz": 10.3, "highest_NQR_line_MHz": 5.19}, "V": {"Vzz_1e21_V_per_m2": 2.01, "asymmetry": 0.51, "Vzz_axis": "at 88° to its shortest bond (to S)", "isotope": "51V", "quadrupole_coupling_size_MHz": 2.53, "highest_NQR_line_MHz": 0.527}, "S1": {"Vzz_1e21_V_per_m2": 3.48, "asymmetry": 0.57, "isotope": "33S", "quadrupole_coupling_size_MHz": 5.84, "highest_NQR_line_MHz": 3.08}, "S2": {"Vzz_1e21_V_per_m2": -1.39, "asymmetry": 0.71, "isotope": "33S", "quadrupole_coupling_size_MHz": 2.33, "highest_NQR_line_MHz": 1.26}, "F": {"Vzz_1e21_V_per_m2": -0.33, "asymmetry": 0.86}}}, "structure": {"cell": {"a": 6.168, "b": 18.707, "c": 6.394}, "sites": [["Ba", "8d", 0.2489, 0.0784, 0.0027], ["V", "4c", 0.3369, 0.25, 0.4053], ["S", "4c", 0.2089, 0.25, 0.0739], ["S", "8d", 0.2494, 0.1446, 0.5198], ["F", "8d", -0.0002, 0.4999, 0.749]], "relaxed_in": "r²SCAN", "starting_structure": "a guess, made by putting other elements into another crystal's structure, and relaxing or resizing it with learned potentials"}, "ground_state": {"method": "r²SCAN", "program": "dft", "energy_above_hull_meV_per_atom": 0, "magnetic_order": "ferromagnetic", "kind_of_order_is_decided_in_this_method": false}, "notes_on_the_results": {"notes": ["By Löwdin's projections, V's d orbitals hold 3.62 electrons, and dxy + dx²−y² − (dxz + dyz)/2 − dz² is +0.06, with z along the axis of Vzz. These counts move charge from anions to cations, so they compare only between sites with like neighbours, and to about 0.03 electron. A positive imbalance makes Vzz more positive, but uneven p orbitals, which aren't counted, often outweigh it.", "Where the asymmetry is near 1, Vzz's sign and axis say little.", "The remaining notes are on the crystal's structure and ground state.", "The magnetic order is undecided, since the lowest states are too close to rank with confidence.", "Without a U, the gap in r²SCAN of a compound with moments on an open d shell can be several times too narrow."]}, "run_times": {"this_property": ["r²SCAN single point with electric field gradients (32 atoms, 50 k-points, spin-polarised): 57 s on 16 vCPUs (AMD EPYC).", "r²SCAN single point (32 atoms, 50 k-points, spin-polarised): 79 s on 16 vCPUs (AMD EPYC).", "Together these used 36 vCPU-minutes."]}}